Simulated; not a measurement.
{"material": "amorphous SiO₂/largely crystalline HfO₂ with an oxide layer of 50% Nb and 50% Sn", "family": "dipole layers between amorphous silica and largely crystalline hafnia", "design": {"dopant": "Sn", "codopant": "Nb", "share": 50}, "added_cations_1e14_per_cm2": {"Nb": 3.63, "Sn": 3.63}, "method": "Learned potentials made this structure. NEP89 quenched the two films, and PET-MAD relaxed them, and then, with every mass set to 25 u, melted the middle of the stack at 5000 K, held it at 3200 K for 4.5 ps, cooled it to 1400 K in 9 ps and then to 100 K, and relaxed it. r²SCAN at 500 eV (PAW, Γ point, dipole correction) then relaxed it for up to 12 steps, towards 0.12 eV/Å. Atoms tagged 0 stayed where the potentials put them, and those tagged 2 moved as one body. The undoped stacks' and crystalline oxides' values were calculated beforehand in the DFT code, with the same PAW files. A threshold shift is the vacuum step of a blank, which is the same stack with a layer of HfO₂, less this stack's.", "check_against_measurements": "This method missed its check: for six elements, differences between mean shifts were 0.32 V off, where 0.25 was allowed and predicting no change gives 0.44. That supports a large change's direction, and not its size. The other quantities are unchecked. No measured shift was compared for Nb. No measured shift was compared for Sn.", "limits": "There is no silicon channel, gate metal or fixed charge, and the layer was put at the interface by hand. The potentials have no explicit long-range electrostatics. PET-MAD's energies favour large dipoles more than r²SCAN's do, so it probably exaggerates differences between layers. The slab's free faces can set its gap. The melt's height is fixed by an assumed volume for each oxide, which the added thickness mostly repeats.", "note": "This is one small glass. Its step scatters from glass to glass by 0.6 to 1.2 V, depending on the layer, so only the mean of many is a prediction. A state's shares are as the DFT code divides it among the atoms, and another division would give other shares.", "zero_of_the_shifts": "The blank only adds HfO₂ to HfO₂, which should shift nothing, yet its vacuum step lies 0.26 ± 0.05 V from that of the stack with no layer, for an unknown cause. So the zero of these shifts is unsure by about that much, and those from the blank were mostly more negative than the measured ones. This layer's mean shift is negative from the blank and positive from the stack with no layer, so the calculation doesn't show which way it moves a threshold.", "threshold_shift_of_all_cells_V": {"mean": -0.095, "standard_error": 0.073, "cells": 119, "mean_from_the_stack_with_no_layer": 0.182}, "left_out_of_the_mean_because": "the gap was under 0.2 eV", "r2SCAN": {"vacuum_step_hafnia_less_silica_eV": -1.007, "slab_gap_eV": 0.053, "highest_filled_state_shares": {"O": 0.96, "Si": 0.0, "Hf": 0.04, "Nb": 0.0, "Sn": 0.0}, "lowest_empty_state_shares": {"O": 0.94, "Si": 0.0, "Hf": 0.04, "Nb": 0.0, "Sn": 0.02}, "threshold_shift_V": -0.582, "largest_force_left_eV_per_angstrom": 0.064, "dopants": {"Nb": {"effective_coordination_number": 4.58, "oxygen_bond_angstrom": 1.91, "share_of_its_oxygens_on_Si": 0.28, "share_of_its_oxygens_on_Hf": 0.61}, "Sn": {"effective_coordination_number": 4.06, "oxygen_bond_angstrom": 2.039, "share_of_its_oxygens_on_Si": 0.25, "share_of_its_oxygens_on_Hf": 0.5}}, "Si_O_Si_bridges": 42, "oxygens_on_one_Si": 12, "O_O_bonds": 0}, "structure_from_the_learned_potentials": {"cell_angstrom": [10.5, 10.5, 30.0], "elements": "O Si O O Si O O O O O O O Si Si O O Si Si O O Si O O O O O O Si Si O Si Si O Si Si Si O Si O O O Si Si O O O O O Si Si O O Si Si O O O O O O Si O O O O Si O O O O Si O O O O Hf O O Hf O O O O O O O Hf O O O O O O Hf O O O O Hf O O O Hf Hf O O Hf Hf O O O O O O O O Hf O Hf O Hf Hf O Hf O Hf O Hf O Hf Hf O Hf O O Hf O Hf Hf O O Hf O Hf O O O O Nb O Nb O O O O Sn Sn Nb Nb O O O O O O O Sn O O Sn", "tags": "11101010001001110000010010011111101100010101111100010010000101001011001012222211221111222121212211221211112221111112122212222121211121212221121111111111111111111111111111", "positions_angstrom": [[0.3, 4.103, 12.572], [0.149, 9.15, 14.054], [9.051, 2.161, 12.344], [10.174, 3.996, 5.429], [5.223, 1.7, 11.665], [6.128, 1.006, 5.907], [5.354, 1.596, 10.076], [4.032, 7.667, 8.531], [0.287, 7.834, 7.745], [8.171, 8.088, 8.095], [9.283, 9.196, 14.879], [9.475, 1.37, 5.821], [5.433, 10.312, 6.802], [2.963, 5.191, 9.544], [9.743, 8.495, 10.1], [8.637, 10.115, 11.861], [9.619, 8.668, 8.495], [2.504, 10.096, 7.063], [2.319, 4.42, 5.808], [2.261, 8.677, 6.261], [0.765, 8.012, 6.201], [6.755, 6.935, 10.067], [1.303, 0.606, 6.69], [10.314, 9.224, 5.59], [8.052, 7.575, 12.11], [5.412, 8.695, 6.484], [7.575, 3.194, 5.731], [6.346, 4.487, 15.897], [4.208, 9.324, 12.027], [4.185, 5.342, 10.606], [6.53, 7.234, 11.622], [8.097, 1.103, 11.628], [10.003, 4.019, 10.037], [4.936, 7.294, 7.227], [4.628, 4.86, 12.129], [0.694, 3.605, 11.057], [6.409, 2.52, 8.034], [6.594, 1.3, 9.095], [6.242, 6.45, 7.674], [1.979, 4.184, 10.307], [8.523, 5.543, 8.653], [9.196, 8.632, 11.637], [10.264, 0.127, 6.474], [7.936, 1.246, 9.984], [0.987, 2.034, 11.404], [5.641, 8.599, 11.723], [5.906, 5.917, 12.332], [4.217, 0.469, 12.041], [9.132, 2.937, 6.138], [0.816, 5.0, 6.062], [6.099, 10.469, 8.284], [1.311, 8.221, 14.74], [6.217, 2.586, 6.408], [9.75, 4.507, 8.527], [2.168, 6.703, 9.52], [9.269, 3.171, 7.742], [0.504, 5.069, 7.66], [4.152, 6.164, 6.35], [0.719, 6.55, 5.497], [3.152, 8.741, 10.934], [3.755, 4.588, 6.581], [3.606, 4.915, 13.364], [2.544, 9.824, 8.655], [3.454, 4.271, 8.144], [10.463, 8.437, 12.599], [7.463, 6.754, 8.666], [4.92, 3.235, 12.007], [6.643, 1.264, 12.326], [3.888, 0.28, 6.661], [4.923, 3.544, 6.082], [2.848, 8.264, 9.418], [9.679, 10.195, 7.937], [3.066, 4.098, 18.834], [2.78, 2.496, 22.551], [0.054, 2.488, 22.745], [4.184, 7.738, 23.041], [2.812, 0.739, 24.502], [8.064, 0.74, 24.502], [5.162, 4.422, 19.064], [4.057, 8.018, 20.944], [0.048, 5.984, 22.75], [8.058, 4.239, 24.516], [1.368, 8.025, 20.236], [6.827, 7.62, 20.426], [8.055, 0.769, 16.438], [5.038, 4.097, 16.813], [9.431, 4.235, 23.041], [2.808, 4.236, 24.511], [0.374, 0.733, 24.56], [6.589, 4.349, 20.682], [2.772, 5.982, 22.554], [8.666, 7.774, 17.306], [8.022, 5.982, 22.555], [8.076, 5.83, 20.389], [8.031, 2.498, 22.555], [0.055, 9.483, 22.742], [4.662, 1.667, 14.793], [6.722, 0.69, 20.72], [1.522, 2.487, 24.133], [8.061, 7.736, 24.506], [1.47, 0.754, 20.766], [5.62, 7.742, 24.571], [5.178, 7.931, 19.337], [10.451, 0.947, 19.397], [4.113, 3.911, 20.891], [9.113, 4.122, 20.918], [4.184, 4.239, 23.04], [6.773, 2.49, 24.138], [5.301, 9.487, 22.749], [6.547, 9.56, 18.715], [9.183, 0.818, 20.95], [7.233, 5.268, 18.552], [9.242, 7.807, 20.852], [9.591, 6.081, 18.978], [1.375, 10.075, 18.537], [0.37, 7.736, 24.566], [3.842, 3.532, 14.919], [5.624, 0.739, 24.563], [9.436, 7.734, 23.038], [5.617, 4.239, 24.569], [7.888, 9.468, 20.418], [4.19, 0.741, 23.037], [2.809, 7.735, 24.508], [6.768, 5.988, 24.141], [5.305, 2.491, 22.748], [7.667, 2.623, 20.454], [5.298, 5.99, 22.754], [2.594, 9.502, 20.432], [2.779, 9.486, 22.552], [10.373, 7.922, 19.029], [8.621, 5.678, 17.151], [9.977, 6.025, 15.383], [1.521, 9.483, 24.133], [2.405, 2.48, 16.403], [8.031, 9.486, 22.553], [2.758, 2.491, 20.377], [0.367, 4.234, 24.567], [9.441, 0.735, 23.035], [6.771, 9.487, 24.135], [4.048, 0.818, 20.89], [6.111, 9.198, 15.59], [1.517, 5.983, 24.137], [3.973, 9.513, 18.874], [5.322, 0.645, 19.277], [3.863, 9.006, 13.573], [2.256, 2.567, 13.858], [3.479, 1.493, 18.55], [1.073, 2.666, 19.173], [1.145, 6.603, 15.714], [10.161, 4.091, 17.17], [0.659, 2.009, 13.335], [5.794, 4.029, 14.47], [0.713, 0.163, 13.81], [6.061, 2.482, 18.968], [4.702, 6.279, 18.555], [7.92, 9.288, 16.328], [1.594, 3.918, 17.582], [9.124, 2.27, 16.74], [2.279, 0.754, 17.291], [9.322, 9.694, 18.978], [3.12, 10.102, 16.175], [7.747, 3.639, 16.346], [2.29, 5.056, 15.894], [9.886, 2.632, 14.768], [8.822, 2.194, 18.695], [0.237, 1.242, 17.094], [4.638, 10.257, 14.88], [1.049, 7.16, 17.421], [6.993, 5.961, 15.954], [8.783, 4.052, 13.427]]}, "structure_after_r2SCAN": {"cell_angstrom": [10.5, 10.5, 30.0], "elements": "O Si O O Si O O O O O O O Si Si O O Si Si O O Si O O O O O O Si Si O Si Si O Si Si Si O Si O O O Si Si O O O O O Si Si O O Si Si O O O O O O Si O O O O Si O O O O Si O O O O Hf O O Hf O O O O O O O Hf O O O O O O Hf O O O O Hf O O O Hf Hf O O Hf Hf O O O O O O O O Hf O Hf O Hf Hf O Hf O Hf O Hf O Hf Hf O Hf O O Hf O Hf Hf O O Hf O Hf O O O O Nb O Nb O O O O Sn Sn Nb Nb O O O O O O O Sn O O Sn", "tags": "11101010001001110000010010011111101100010101111100010010000101001011001012222211221111222121212211221211112221111112122212222121211121212221121111111111111111111111111111", "positions_angstrom": [[0.401, 4.107, 12.535], [0.216, 9.2, 14.059], [9.115, 2.182, 12.319], [10.174, 3.996, 5.429], [5.267, 1.738, 11.677], [6.128, 1.006, 5.907], [5.366, 1.608, 10.091], [4.032, 7.667, 8.531], [0.287, 7.834, 7.745], [8.171, 8.088, 8.095], [9.43, 9.25, 15.0], [9.475, 1.37, 5.821], [5.433, 10.312, 6.802], [2.988, 5.223, 9.521], [9.76, 8.512, 10.105], [8.663, 10.139, 11.873], [9.619, 8.668, 8.495], [2.504, 10.096, 7.063], [2.319, 4.42, 5.808], [2.261, 8.677, 6.261], [0.765, 8.012, 6.201], [6.778, 6.933, 10.07], [1.303, 0.606, 6.69], [10.314, 9.224, 5.59], [8.088, 7.598, 12.115], [5.412, 8.695, 6.484], [7.575, 3.194, 5.731], [6.587, 4.548, 15.881], [4.276, 9.349, 12.012], [4.227, 5.366, 10.571], [6.574, 7.28, 11.61], [8.137, 1.124, 11.615], [10.031, 4.023, 10.037], [4.936, 7.294, 7.227], [4.678, 4.916, 12.086], [0.752, 3.611, 11.009], [6.409, 2.52, 8.034], [6.594, 1.3, 9.095], [6.242, 6.45, 7.674], [2.032, 4.198, 10.289], [8.523, 5.543, 8.653], [9.228, 8.657, 11.642], [10.264, 0.127, 6.474], [7.941, 1.261, 9.981], [1.064, 2.043, 11.36], [5.714, 8.664, 11.66], [5.931, 5.978, 12.323], [4.272, 0.502, 12.086], [9.132, 2.937, 6.138], [0.816, 5.0, 6.062], [6.099, 10.469, 8.284], [1.468, 8.324, 14.664], [6.217, 2.586, 6.408], [9.75, 4.507, 8.527], [2.181, 6.728, 9.545], [9.269, 3.171, 7.742], [0.504, 5.069, 7.66], [4.152, 6.164, 6.35], [0.719, 6.55, 5.497], [3.203, 8.776, 10.937], [3.755, 4.588, 6.581], [3.681, 4.98, 13.347], [2.544, 9.824, 8.655], [3.454, 4.271, 8.144], [10.474, 8.457, 12.631], [7.463, 6.754, 8.666], [4.968, 3.278, 12.034], [6.693, 1.313, 12.332], [3.888, 0.28, 6.661], [4.923, 3.544, 6.082], [2.864, 8.287, 9.424], [9.679, 10.195, 7.937], [3.32, 4.29, 18.885], [3.116, 2.649, 22.466], [0.39, 2.641, 22.66], [4.52, 7.891, 22.956], [3.148, 0.892, 24.417], [8.4, 0.893, 24.417], [5.44, 4.556, 18.925], [4.404, 8.164, 20.838], [0.384, 6.138, 22.665], [8.394, 4.392, 24.432], [1.691, 8.171, 20.158], [7.151, 7.788, 20.306], [8.34, 0.882, 16.437], [5.309, 4.136, 16.818], [9.767, 4.388, 22.956], [3.144, 4.39, 24.426], [0.71, 0.886, 24.476], [6.839, 4.499, 20.574], [3.108, 6.135, 22.469], [8.891, 7.831, 17.356], [8.358, 6.135, 22.47], [8.431, 6.047, 20.335], [8.367, 2.651, 22.47], [0.391, 9.636, 22.657], [4.871, 1.744, 14.764], [7.031, 0.769, 20.598], [1.858, 2.64, 24.048], [8.397, 7.889, 24.421], [1.797, 0.91, 20.698], [5.956, 7.895, 24.486], [5.501, 8.066, 19.214], [10.77, 1.074, 19.31], [4.544, 4.06, 20.796], [9.358, 4.274, 20.826], [4.52, 4.392, 22.956], [7.109, 2.644, 24.053], [5.637, 9.64, 22.664], [6.934, 9.697, 18.503], [9.489, 0.975, 20.86], [7.525, 5.321, 18.565], [9.563, 7.926, 20.771], [9.928, 6.169, 18.927], [1.722, 10.232, 18.488], [0.706, 7.889, 24.481], [4.015, 3.589, 14.846], [5.96, 0.892, 24.478], [9.772, 7.887, 22.953], [5.953, 4.392, 24.485], [8.225, 9.599, 20.334], [4.526, 0.894, 22.952], [3.145, 7.888, 24.423], [7.104, 6.141, 24.056], [5.641, 2.644, 22.663], [8.008, 2.69, 20.336], [5.634, 6.143, 22.67], [2.936, 9.634, 20.347], [3.115, 9.639, 22.468], [10.71, 8.032, 18.944], [8.952, 5.771, 17.084], [10.208, 6.141, 15.365], [1.857, 9.636, 24.048], [2.702, 2.678, 16.393], [8.367, 9.639, 22.469], [3.063, 2.574, 20.308], [0.703, 4.387, 24.482], [9.777, 0.888, 22.951], [7.107, 9.64, 24.05], [4.387, 0.961, 20.799], [6.309, 9.366, 15.615], [1.853, 6.136, 24.052], [4.323, 9.656, 18.775], [5.641, 0.784, 19.151], [4.025, 9.006, 13.575], [2.416, 2.57, 13.832], [3.805, 1.646, 18.482], [1.393, 2.786, 19.093], [1.396, 6.717, 15.633], [10.446, 4.191, 17.123], [0.812, 2.034, 13.28], [5.988, 4.157, 14.453], [0.769, 0.208, 13.755], [6.397, 2.611, 18.915], [5.028, 6.42, 18.438], [8.071, 9.398, 16.487], [1.874, 4.102, 17.565], [9.414, 2.365, 16.628], [2.562, 0.91, 17.215], [9.668, 9.811, 18.904], [3.307, 10.231, 16.071], [8.015, 3.745, 16.288], [2.559, 5.178, 15.876], [10.045, 2.716, 14.715], [9.145, 2.308, 18.64], [0.544, 1.357, 17.018], [4.839, 10.323, 14.784], [1.339, 7.283, 17.346], [7.19, 6.042, 16.054], [8.903, 4.063, 13.326]]}, "run_times": ["melt and quench of 2 cells with the learned potential PET-MAD, 64 runs (170 atoms): 2,131 to 8,545 s each on 4 vCPUs (AMD EPYC, Intel Xeon).", "r²SCAN relaxation, 128 runs (170 atoms): 104 to 881 s each on 16 vCPUs (AMD EPYC, Intel Xeon).", "HSE06 single point, 3 runs (170 atoms): 659 to 1,040 s each on 16 vCPUs (AMD EPYC, Intel Xeon)."]}